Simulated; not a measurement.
{"formula": "ZrWGe", "space_group": "Pnma", "property": "Bader charges", "method": {"name": "r²SCAN, with Bader's analysis of the density", "program": "our DFT code", "known_error": "In our tests on over 100 crystals, our DFT code's and VASP's mean charges of an element differed by 0.01 e in the median, and by about 0.3 e at most, in perchlorates, where our DFT code's match a calculation with all the electrons."}, "notes": ["A Bader charge is not an oxidation state: in a salt it's usually smaller, and in an alloy it also counts how the atoms share the space.", "Our own script averages the atoms' charges, and gives any maximum of the density on a bond between two like atoms of a non-metal or metalloid to those atoms.", "Electrons between the atoms, as in an electride, count as an atom's unless the density has a maximum there.", "The values leave out spin–orbit coupling."], "values": {"mean_charges_e": {"Zr": 1.44, "W": -0.19, "Ge": -1.25}, "mean_basin_volumes_Å3": {"Zr": 14.3, "W": 19.2, "Ge": 18.9}}, "structure": {"cell": {"a": 7.013, "b": 3.588, "c": 8.325}, "sites": [["Zr", "4c", 0.0464, 0.25, 0.1669], ["W", "4c", 0.1269, 0.25, 0.5579], ["Ge", "4c", 0.2505, 0.25, 0.8587]], "relaxed_in": "r²SCAN", "starting_structure": "a calculated one from the Alexandria database"}, "ground_state": {"method": "r²SCAN", "program": "our DFT code", "energy_above_hull_meV_per_atom": 52, "magnetic_order": "none"}, "run_times": {"this_property": ["Our DFT code, r²SCAN single point with Bader charges (12 atoms, 400 k-points): 61 s on 4 vCPUs (AMD EPYC)."]}}